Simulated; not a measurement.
{"series": "Reduction of W(V) with 4 × fluoride, at a net charge of q, to W(IV), with no proton", "what_changes": "the net charge q, by protons", "about": "These values are gathered from the members' own records, and the series may have further members that aren't given here. A pair of members is compared in the methods that have both. The methods disagree on it if two put it in opposite orders, each by more than any stated margin, and it's otherwise too close to tell if one is within that margin. Signs are counted likewise. A percentage is null where the mean size is within the margin. Agreement between methods doesn't show that they're right.", "quantities": [{"quantity": "standard potential against the hydrogen electrode, in V, with no outer waters", "methods_and_checks": ["Single points in def2-TZVPD and SMD water, with any CCSD(T) in a local approximation (DLPNO) and near its basis limit, on B3LYP-D4's structures and vibrations of the lowest forms that a learned potential proposed, at 25 °C. Each species' form was chosen by ωB97M-V, allowing for outer waters, and so needn't be its lowest without them, or in another method. Against 76 potentials that were measured, or follow from measured constants, ωB97M-V's values with no outer waters were 0.47 V off on average (83% of their mean size), with a mean error of +0.43. The other methods' average misses were: PBE0-D3(BJ) 0.36, r²SCAN-D4 0.27, LC-ωPBE-D3(BJ) 0.44, CCSD(T) 0.29 (on 12). Between like-charged cases that differ only in the ion or the ligand, the 104 changes were off by 29% of their measured mean size, and 99% of the 83 of 0.2 V or more had the right sign. Within one oxidation state, the 46 changes were off by 18% of their measured mean size, and 100% of the 35 of 0.2 V or more had the right sign. The check of ωB97M-V, whose marks were 0.3 V, 50% and 85%, was missed."], "members": [{"member": "q = 0", "note": "[WF₄(OH)(H₂O)] + e⁻ ⇌ [WF₄(OH)(H₂O)]⁻.", "ωB97M-V": -0.23, "PBE0-D3(BJ)": -0.47, "r²SCAN-D4": -0.67, "LC-ωPBE-D3(BJ)": -0.35}, {"member": "q = −1", "note": "[WOF₄(H₂O)]⁻ + e⁻ ⇌ [WF₄(OH)₂]²⁻.", "ωB97M-V": -1.21, "PBE0-D3(BJ)": -1.44, "r²SCAN-D4": -1.61, "LC-ωPBE-D3(BJ)": -1.29}], "agreement": {"margin": 0.05, "all methods": {"on_each_member's_sign": {"agree": 2, "disagree": 0}, "on_each_pair's_order": {"agree": 1, "disagree": 0}}, "PBE0-D3(BJ) against ωB97M-V": {"on_each_member's_sign": {"agree": 2, "disagree": 0}, "on_each_pair's_order": {"agree": 1, "disagree": 0}, "mean_difference": -0.235, "mean_absolute_difference_as_percent_of_the_mean_size": 32.6, "mean_absolute_difference_in_changes_between_members_as_percent_of_their_mean_size": 1.0}, "r²SCAN-D4 against ωB97M-V": {"on_each_member's_sign": {"agree": 2, "disagree": 0}, "on_each_pair's_order": {"agree": 1, "disagree": 0}, "mean_difference": -0.42, "mean_absolute_difference_as_percent_of_the_mean_size": 58.3, "mean_absolute_difference_in_changes_between_members_as_percent_of_their_mean_size": 4.1}, "LC-ωPBE-D3(BJ) against ωB97M-V": {"on_each_member's_sign": {"agree": 2, "disagree": 0}, "on_each_pair's_order": {"agree": 1, "disagree": 0}, "mean_difference": -0.1, "mean_absolute_difference_as_percent_of_the_mean_size": 13.9, "mean_absolute_difference_in_changes_between_members_as_percent_of_their_mean_size": 4.1}}}]}